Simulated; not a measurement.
{"formula": "FeOF", "space_group": "P2_1/c", "property": "magnetocrystalline anisotropy and orbital moments", "method": {"name": "r²SCAN with spin–orbit coupling, in the projected form, by second variation, without the spins' canting", "program": "dft", "known_error": "On insulators with first-row d³ or high-spin d⁵ ions in our tests, it missed the measured anisotropy by up to 0.35 meV per magnetic atom. On eight of those in the DFT code, second variation missed by up to 0.13 meV, which was half of that crystal's measured value, and gave the wrong sign for one with a tiny anisotropy. r²SCAN has no unique form for spins that can tilt. On 60 random magnets with small cells, in the DFT code but with older PAW data and coarser k-meshes, the spin–orbit part in its multicollinear form, which we trust less, differed from the projected form's by a median of 21%, and had the other sign for 6."}, "notes": ["The anisotropy is for 0 K, and includes the dipolar energy. We haven't tested the orbital moments against measurements.", "The remaining notes are on the crystal's structure and ground state.", "In our tests on oxides, the gap in r²SCAN with a U missed measured ones by 0.5 eV on average, and was about as often too wide as too narrow.", "r²SCAN+U can choose the wrong magnetic order, or give one to a crystal that really has none."], "caution": "Some of these results are doubtful; see the notes after them.", "structure": {"cell": {"a": 5.016, "b": 4.632, "c": 5.666, "beta": 91.19}, "sites": [["Fe", "4e", 0.219, 0.0263, 0.1667], ["O", "4e", 0.0817, 0.2257, 0.8891], ["F", "4e", 0.4241, 0.7353, 0.3734]], "relaxed_in": "r²SCAN+U (U = 2.5 eV on Fe)", "starting_structure": "a calculated one from the Materials Project"}, "values": {"anisotropy_constant_MJ_per_m3": 0.53, "anisotropy_energy_meV_per_magnetic_atom": 0.11, "easy_axis": "[1 0 0.30]", "hard_axis": "[−0.36 0 1]", "direction_is_clear_of_the_known_error": false, "orbital_moments_μB": {"spins along [1 0 0.30]": {"Fe": 0.017}, "spins along b": {"Fe": 0.016}}}, "ground_state": {"method": "r²SCAN+U", "program": "dft", "energy_above_hull_meV_per_atom": 14, "magnetic_order": "antiferromagnetic"}, "notes_on_the_results": {"notes": ["In the calculated order, spins are parallel out to 2.88 Å, and opposed in all of the Fe–Fe pairs at 3.34 Å and in none at 3.43 Å. The real crystal's pattern can be another.", "Spin–orbit coupling is added to the collinear state by second variation. In r²SCAN the spin moments within atomic spheres are Fe ±3.69, O ±0.08 μB. This calculation leaves out the U, so its moments and gap differ from the ground state's. Without spin–orbit coupling, and on a rough k-mesh, the gap is about 2.0 eV.", "The easiest direction comes out as [1 0 0.30]. Spins along b cost 0.109 meV per magnetic atom more, and along [−0.36 0 1], the hardest, 0.131. The barrier between the first two is K = 0.53 MJ/m³. In our tests on insulators semilocal functionals have missed by as much as this K, so which direction is easiest is in some doubt.", "In meV per magnetic atom, the energy along b less that along [1 0 0.30] is made of +0.032 from spin–orbit coupling in second variation and +0.077 from the dipolar fields between the atoms (without a sample's shape). Half the change in each element's spin–orbit energy is Fe +0.027, O +0.010, F −0.005. That splits what two elements cause together equally between them, and would add up to the first part if second order were exact.", "Orbital moments are means over a site's atoms, projected on orthogonalised (Löwdin) atomic orbitals, in second variation, and positive where parallel to the atom's spin.", "The dipolar part is summed over the spin density of the run without spin–orbit coupling. It leaves out each atom's field on itself, taking an atom to be all the points that lie nearest to it. With touching spheres as the atoms, it would be +0.075 meV per magnetic atom, in place of +0.077.", "In its projected form, r²SCAN sees the spin density only along the direction that is being tested, so a tilt of the spins away from that direction has no exchange field. Symmetry lets the spins cant when they lie along some of these directions. The projected form leaves out the energy of that canting, which can exceed the whole anisotropy, and reverse its sign. Second variation in the multicollinear form, which includes canting but can also give an ion a false anisotropy, above all one of spin ½, would make the whole energy along b less that along [1 0 0.30] +0.141 meV per magnetic atom, in place of +0.109.", "The finest k-mesh has 640 points, with a smearing of 0.05 eV. The directions are compared by their free energies at that smearing. The PAW data and the cutoff, of 627 eV, are the defaults of the DFT code.", "The remaining notes are on the crystal's structure and ground state.", "Another structure of this formula, one from the Materials Project in space group P4_2/m, lies 12 meV per atom below the crystal."]}, "run_times": {"this_property": ["r²SCAN single point (12 atoms, 80 k-points, spin-polarised): 24 s on 4 vCPUs (Intel Xeon).", "NumPy and SciPy, dipolar sum over the spin density: 9 s on 4 vCPUs (Intel Xeon).", "r²SCAN single point with force-theorem magnetic anisotropy, continued from the converged state, 3 runs (12 atoms, 80 k-points, spin-polarised): from 41 s to 3.3 min (640-point k-mesh for the non-self-consistent bands) on 4 vCPUs (Intel Xeon), summing to 7.1 min.", "Together these used 31 vCPU-minutes."]}}